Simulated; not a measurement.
{"formula": "Ag2SnTe3", "space_group": "Cmc2_1", "property": "lattice thermal conductivity", "of": {"temperature_K": 600}, "method": {"name": "the phonons' Boltzmann equation with three-phonon, four-phonon and isotope scattering, and wave-like tunnelling between branches, on forces from r²SCAN+rVV10", "program": "The DFT code, phono3py 4.13 and FourPhonon 1.3, with our own scripts for the force constants", "known_error": "In our tests near 300 K, some in PBEsol, crystals that were too anharmonic for this method or had imaginary modes came out at 0.3 to 4 times the measured value."}, "notes": ["The crystal is taken as perfectly ordered, and any mixing of its elements on one kind of site, as in a solid solution, would usually lower the conductivity, and greatly if their masses differ widely.", "An element's sites are numbered in the order in which the structure lists them.", "Wavevectors q are in the reciprocal axes of the conventional cell.", "The values leave out spin–orbit coupling.", "The remaining notes are on the crystal's structure and ground state.", "The ground state's two gaps alone don't show whether spin–orbit coupling has inverted the bands.", "r²SCAN+rVV10 puts Cu's and Ag's filled d levels too high, so such a compound's gap is typically 0.6 to 1.1 eV too narrow, and can close.", "With spin–orbit coupling a gap in r²SCAN+rVV10 is usually too narrow, unless the bands are inverted, so it needn't be nearer the real one than the gap without."], "caution": "Some of these results are doubtful; see the notes after them.", "values": {"conductivity_W_per_m_K": null}, "structure": {"cell": {"a": 13.549, "b": 7.816, "c": 7.472}, "sites": [["Ag", "8b", 0.1654, 0.1611, 0], ["Sn", "4a", 0, 0.3297, 0.4764], ["Te", "4a", 0, 0.3265, 0.8597], ["Te", "8b", 0.1693, 0.17, 0.369]], "relaxed_in": "r²SCAN+rVV10", "starting_structure": "a calculated one from the Open Quantum Materials Database"}, "ground_state": {"method": "r²SCAN+rVV10", "program": "dft", "energy_above_hull_meV_per_atom": 48, "magnetic_order": "none"}, "notes_on_the_results": {"notes": ["The conductivity isn't settled, since in displacements as large as thermal motion's at 600 K the cubic forces are 35.9% of the harmonic ones, and we trust force constants of the lattice at rest only up to 30%. The fitted force constants give no imaginary phonon.", "Its phonons' widths are on average 18.1% of their frequencies, counting none as over 100%, where we trust this perturbation theory only up to 8%. Without four-phonon scattering, whose calculated rates are unsure once they are so high, the mean width would be 9.0%. The solution itself came to 0.34 W/(m K), as a mean over directions. That and the figures below may be far off, and count as no values. In our tests, crystals that were too anharmonic mostly came out at 0.4 to 0.9 times their measured conductivities, but CuI at 4 times. The force constants were fitted to the forces in 118 randomly displaced supercells, without the long-range forces of Born charges, for which the crystal's gap in r²SCAN+rVV10 is too narrow.", "By direction, the solution came to 0.34 W/(m K) along a, 0.32 along b and 0.37 along c.", "The heat capacity is 1.25 MJ/(m³ K). In displacements as large as classical thermal motion's, the cubic forces are 36% of the harmonic ones. The strongest bonds set that figure, which says little of a loosely held atom. Over all the modes, most of which carry little heat, the phonons' widths are on average 18.1% of their frequencies, and would be 9.0% without four-phonon scattering. Four-phonon collisions make 45% of the scattering of those that carry the heat.", "Half of the heat is carried by phonons below 19 cm⁻¹, and nine tenths below 71, in a spectrum that reaches 203 and whose widest gap runs from 142 to 157. Half is carried by free paths of over 6.0 nm, in modes that hold 0.63% of the heat capacity. Half is carried by phonons that are faster than 1.3 km/s, and half by those that live longer than 4.3 ps. These medians follow whichever modes still carry the heat, so more scattering can raise them.", "By frequency, in steps of 10 cm⁻¹ from zero, the shares of the heat are 20, 31, 11, 10, 4, 5, 7 and 6%, with 5% above 80. By branch, counted from the lowest at each wavevector, the first 6 carry 23, 25, 8, 3, 2 and 2%, and the other 30 together 37%.", "These are the 8 modes with the largest shares of the heat on this mesh of 810 wavevectors, each with its number of equivalent wavevectors, its frequency, speed and lifetime, and their joint share: branch 2 at q = (0, 1/9, 1/9), ×4, 11 cm⁻¹, 1.5 km/s, 38 ps, 3.5%; branch 2 at q = (1/5, 1/9, 1/9), ×8, 13 cm⁻¹, 1.5 km/s, 19 ps, 2.9%; branch 2 at q = (1/5, 0, 0), ×2, 7 cm⁻¹, 1.4 km/s, 58 ps, 2.5%; branch 1 at q = (1/5, 1/9, 0), ×4, 8 cm⁻¹, 1.2 km/s, 41 ps, 2.5%; branch 1 at q = (1/5, 0, 0), ×2, 6 cm⁻¹, 1.3 km/s, 62 ps, 2.4%; branch 3 at q = (1/5, 0, 0), ×2, 15 cm⁻¹, 3.0 km/s, 11 ps, 2.3%; branch 1 at q = (0, 0, 1/9), ×2, 6 cm⁻¹, 1.1 km/s, 76 ps, 2.3%; branch 2 at q = (0, 0, 1/9), ×2, 6 cm⁻¹, 1.2 km/s, 63 ps, 2.2%. The modes nearest Γ also stand for the longer waves that the mesh misses, so their shares, and those of the lowest frequencies, depend on the mesh. The four-phonon rates are sampled at random, so the lifetime and share of a mode that is scattered mostly that way can be far off.", "It would be 79% higher without four-phonon scattering, the same with one isotope of each element, and the same by relaxation times, which treat every collision as resisting the flow. Tunnelling between modes gives 40% of it, or 0.14 W/(m K), which is left out of the shares of the heat above. Our own correction for the longest sound waves, which phono3py's mesh samples poorly, gives 9% of the conductivity. In grains of 100 nm, whose walls scatter every phonon, it is 0.31 W/(m K), or 91% as much. That includes 0.14 W/(m K) of tunnelling, which was calculated again with the walls' scattering added to the modes' widths. Of the heat in those grains, tunnelling aside, half is carried below 24 cm⁻¹ and nine tenths below 75, and the lowest three branches carry 48%. With tunnelling, the conductivity within such a grain is 0.31 W/(m K) along a, 0.29 along b and 0.33 along c. Tunnelling isn't calculated again for the mean values without four-phonon scattering and with one isotope of each element, but is held at 0.14 W/(m K).", "By the fitted force constants, the lowest optical mode at Γ is 18 cm⁻¹, moving the atoms mostly along a, with 46% of its kinetic energy on Ag and 45% on Te (27% on Te2 and 18% on Te1); and the lowest mode of the waves that double the cell, at q = (0, 0, 1/2), is 16 cm⁻¹, with 55% of its kinetic energy on Ag and 44% on Te (41% on Te2). Under 40 cm⁻¹ the fit can be off by tens of cm⁻¹, and can hide a weak instability. A mode can be low because its atoms are heavy, so these shares needn't show which atom is held most loosely.", "At 600 K its phonons are strongly damped. Heat then also shifts their frequencies, which is left out, and can change the value by a third or more.", "A separate calculation of its harmonic spectrum, by frozen waves, found no imaginary mode at its own wavevectors.", "The remaining notes are on the crystal's structure and ground state.", "Another structure of this formula, one built by analogy in space group Cc, lies 9 meV per atom below the crystal."]}, "run_times": {"this_property": ["Drawing of randomly displaced supercells: 2 s on 4 vCPUs (AMD EPYC).", "r²SCAN+rVV10 single point, 122 runs: from 20 s (36 atoms, 24 k-points) to 2.5 min (60 atoms, 18 k-points) on 16 vCPUs, summing to 1.9 h.", "phono3py and FourPhonon, phonon Boltzmann transport with three-phonon scattering and randomly sampled four-phonon processes, after a fit of force constants to given forces (12 atoms, 810 three-phonon q-points): 7.6 min on 16 vCPUs (AMD EPYC).", "Together these used 32 vCPU-hours."]}}